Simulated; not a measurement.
{"formula": "Al", "space_group": "Fm-3m", "property": "relaxed structure and ground state", "method": {"name": "PBE0", "program": "dft", "in_general": "The crystal is relaxed with density functional theory in a plane-wave PAW code, using PBE0, a hybrid functional with a quarter of exact exchange, with spin. DFT starts from a learned potential's guess (PET-MAD or PET-OMat) where that lies near the starting structure, and from the starting structure too where the guess goes far. A few collinear magnetic orders are tried wherever a moment survives, and the relaxation keeps the starting symmetry unless such an order lowers it. All this is at 0 K, for perfectly ordered crystals, without zero-point energy, spin–orbit coupling, a Hubbard U or long-range dispersion forces. Here r²SCAN relaxes each crystal first and searches its magnetic orders. PBE0 then relaxes it again on a coarser k-mesh, and its energy is corrected to the usual mesh by the change that r²SCAN shows between the two. In HSE06, where we tested it, that leaves an error of about 2 meV per atom in an insulator, and up to 20 in a metal. Where both functionals give a crystal no moments and a gap of over 0.15 eV, and r²SCAN shows that the coarser mesh displaces its structure, that is corrected in the same way."}, "notes": ["PBE0 began from r²SCAN's result, and ran on a coarser k-mesh. Its energy is corrected to the usual mesh by the change that r²SCAN shows between the two, which in a metal leaves it uncertain by 5 to 20 meV per atom."], "values": {"volume_Å3_per_atom": 16.15, "density_g_per_cm3": 2.77, "formation_energy_eV_per_atom": 0.0, "band_gap_eV": 0.0, "magnetic_order": "none"}, "structure": {"cell": {"a": 4.012}, "sites": [["Al", "4a", 0, 0, 0]], "relaxed_in": "PBE0", "starting_structure": "a measured one from the Crystallography Open Database", "before_relaxation": {"space_group": "Fm-3m", "cell": {"a": 4.05}, "sites": [["Al", "4a", 0, 0, 0]]}}, "measured": ["Measured at 298 K: a = 4.050 Å (Straumanis, Journal of Applied Physics, 1949; COD 9012002). The relaxed volume is 2.8% smaller."], "notes_on_the_results": {"notes": ["Relaxed Al: space group Fm-3m, 1 atom in the primitive cell, 16.15 Å³ per atom, 2.77 g/cm³", "Neighbours: Al has 12 Al at 2.84 Å [cuboctahedron].", "Formation energy: 0.000 eV per atom, from fcc Al (space group Fm-3m).", "Magnetism: no moments.", "r²SCAN had relaxed the crystal to 15.91 Å³ per atom.", "Band gap (PBE0): none, so it is a metal."]}, "run_times": {"this_calculation": ["r²SCAN single point, 3 runs (1 atom): from 1 s (8×8×8 k-mesh, spin-polarised) to 1 s (14×14×14 k-mesh) on 4 vCPUs, summing to 3 s.", "r²SCAN relaxation, 2 runs (1 atom): 3 s (18×18×18 k-mesh, 3 steps) and 4 s (23×23×23 k-mesh, 4 steps) on 4 vCPUs (Intel Xeon).", "PBE0 relaxation (1 atom, 14×14×14 k-mesh, 4 steps): 24 s on 16 vCPUs (Intel Xeon).", "Together these used 7.1 vCPU-minutes."]}}